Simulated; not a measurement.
{"formula": "Al2Se3", "space_group": "Cc", "property": "point defect", "of": {"defect": "N on Se's site", "site": ["Se", "4a", 0.3628, 0.4112, 0.1152]}, "method": {"name": "HSE06 supercell at one k-point, with the atoms held where r²SCAN left them after a search in PBEsol, and corrected for its size", "program": "VASP 6.6.1, with our DFT code for the band gap and the permittivities, and pydefect 0.10.1 for the correction", "known_error": "Only two deep acceptors' levels were checked, which were 0.06 and 0.13 eV deeper than measured; it binds localised holes less deeply than our study in r²SCAN, by up to 2 eV in the widest gaps."}, "notes": ["Charges from +1 to −1 were calculated, in a supercell of 50 atoms whose images lie 10.2 Å apart. There, at one mean-value k-point, away from Γ, VASP relaxed twelve defect structures with PBEsol, and then, with r²SCAN, the best at each charge that the defect held. A relaxation stops, often at its first step in the second functional, once it is predicted to gain under 4 meV more in the first or 8 meV in the second, and that gain is counted. One that runs out of steps may have up to 50 meV left. The size correction (after Kumagai and Oba) uses a static permittivity of 7.2 to 10.3 by axis. Of three sites it is on the one that is lowest at a charge of −1, by 0.13 and 1.49 eV in PBEsol. Its other charges were started only there, and on another site its levels may differ.", "Only the nearest neighbours are listed, so longer bonds may be left out.", "The remaining notes are on the crystal's structure and ground state.", "The gap in r²SCAN is typically 20 to 30% too narrow, by our tests."], "caution": "Some of these results are doubtful; see the notes after them.", "structure": {"cell": {"a": 11.824, "b": 6.78, "c": 7.392, "beta": 121.09}, "sites": [["Al", "4a", 0, 0.0657, 0], ["Al", "4a", 0.1589, 0.4035, 0.4879], ["Se", "4a", 0.0292, 0.4139, 0.1035], ["Se", "4a", 0.2021, 0.0889, 0.6288], ["Se", "4a", 0.3628, 0.4112, 0.1152]], "relaxed_in": "r²SCAN", "starting_structure": "a measured one from the Crystallography Open Database"}, "values": {"host_band_gap_eV": 2.89, "stable_charges": [0, -1], "further_charges_may_be_stable": true, "transition_levels": [{"charges": "0/-1", "above_valence_band_eV": 0.38, "below_conduction_band_eV": 2.52}]}, "ground_state": {"method": "r²SCAN", "program": "our DFT code", "energy_above_hull_meV_per_atom": 0, "magnetic_order": "none"}, "notes_on_the_results": {"notes": ["VASP then ran HSE06 on two of the defect's structures and on the perfect cell, with the atoms held. Those are the states that were stable in r²SCAN or might become so, and the hybrid hasn't tested any other charge. The valence-band top is the perfect cell's highest level, moved by r²SCAN's step from its k-point to the true top, and the gap of 2.9 eV is HSE06's by our DFT code.", "As the Fermi level rises through the gap, the defect's charge goes from 0 to −1. (0/−1) lies 0.38 eV above the valence-band top and 2.52 eV below the conduction-band bottom. No positive state was found to be stable in the gap (but no starting structure put a second hole into the first one's distortion).", "Counting from the valence-band top, the study from r²SCAN's energies, in the same gap, has (0/−1) at 0.65 eV. That study's energy at a charge of 0 isn't plain r²SCAN's, whose self-interaction tends to spread a carrier. The trapped hole's energy is taken from its orbital, as calculated in the same structure without that carrier.", "At a charge of −1, it has 3 Al at 1.83 Å, where Se had 3 Al at 2.44 Å, and lies 0.6 Å off the site. At a charge of 0, with one unpaired electron and 85% of the atoms' spin on two Se, it has 3 Al at 1.83 Å, where Se had 3 Al at 2.44 Å, and lies 0.6 Å off the site.", "With self-interaction taken out, the study in r²SCAN traps a hole 0.65 eV from the valence-band top, at a charge of 0. Methods can differ by half an eV or more on such a carrier, even on one structure.", "HSE06 often makes so wide a gap too narrow, by a few tenths of an eV or, in the widest, by over 2 eV, so levels may lie further from one edge or both than is given, and one just inside the true gap may be missed."]}, "run_times": {"this_property": ["Our DFT code, r²SCAN single point (10 atoms, 36 k-points): 8 s on 4 vCPUs (AMD EPYC).", "Our DFT code, HSE06 single point with band energies (10 atoms, 36 k-points, bands at 5 k-points): 94 s on 16 vCPUs (AMD EPYC).", "Our DFT code, r²SCAN single point with band energies (10 atoms, 75 k-points, bands at 4 k-points): 13 s on 4 vCPUs (AMD EPYC).", "Our DFT code, r²SCAN DFPT Γ-point phonons, permittivity and Born charges with their ground state (10 atoms, 60 k-points, further k-points of its own for the field's response): 46 s on 16 vCPUs (AMD EPYC).", "pydefect, finite-size charge corrections, 19 runs: 2 to 4 s each on 4 vCPUs (AMD EPYC), summing to 49 s.", "Its runs, timed or not, include those on the perfect crystal, and the semilocal search for the defect's structures."]}}